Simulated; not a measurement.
{"formula": "Ni3PtO2(BO3)2", "space_group": "C2/m", "property": "phonon spectrum", "method": {"name": "harmonic phonons by finite displacements in r²SCAN+U", "program": "The DFT code for the forces and phonopy 4.13 for the interpolation, with our own scripts for the force constants and sums", "known_error": "In our tests of r²SCAN on magnetic insulators, mostly with a U, the highest optical frequency at Γ, without any longitudinal shift, was typically 1% from the measured one and at worst 35% (17 crystals), and the entropy, which lacks the spins' part, up to 22% too low (4)."}, "notes": ["The force constants are from frozen waves at 12 distinct wavevectors, on a superlattice that is at least 10 Å across.", "The LO–TO splitting is from Born charges and ε∞ found by perturbation theory with PBEsol+U, on the crystal as relaxed in PBEsol+U, with a U of 6.2 eV on Ni, so the longitudinal modes and the highest frequency are less sure than the rest.", "The optical frequencies at Γ are without the shift of the longitudinal modes.", "The sums over the modes are given whether or not the crystal survives to each temperature, and leave out anharmonicity, thermal expansion and the spins' part.", "An instability between the calculated wavevectors could be missed, as could a weak one to a uniform strain.", "The Debye temperature is that of a Debye spectrum with the same mean frequency, and can lie far from the usual one, which rests on the sound waves.", "The dispersion's lines are in the reciprocal axes of the conventional cell, and run from Γ up to the wave that doubles the primitive cell. A point with * is interpolated, which is least sure for the lowest branches, and can make a real mode imaginary. At ζ = 0 the longitudinal modes have their shift for that direction.", "Wavevectors q are in the reciprocal axes of the conventional cell.", "The values leave out spin–orbit coupling.", "The remaining notes are on the crystal's structure and ground state.", "In our tests on oxides of divalent Mn or Ni, the gap in r²SCAN with a U was mostly too narrow, by up to 1.8 eV.", "r²SCAN+U can choose the wrong magnetic order, or give one to a crystal that really has none."], "structure": {"cell": {"a": 16.596, "b": 3.111, "c": 5.221, "beta": 90.97}, "sites": [["Ni", "2a", 0, 0, 0], ["Ni", "4i", 0.1834, 0, 0.344], ["Pt", "2d", 0, 0.5, 0.5], ["B", "4i", 0.3488, 0, 0.1494], ["O", "4i", 0.0589, 0, 0.3418], ["O", "4i", 0.3074, 0, 0.373], ["O", "4i", 0.3203, 0, 0.9087], ["O", "4i", 0.4359, 0, 0.1693]], "relaxed_in": "r²SCAN+U (U = 2.4 eV on Ni)", "starting_structure": "a guess, made by putting other elements into another crystal's structure, and relaxing or resizing it with learned potentials"}, "values": {"has_imaginary_modes": false, "highest_frequency_cm-1": 1524, "optical_frequencies_at_gamma_cm-1": [83, 127, 140, 156, 177, 192, 226, 237, 247, 262, 275, 279, 300, 306, 330, 350, 352, 357, 385, 389, 398, 438, 530, 577, 584, 595, 613, 626, 653, 668, 683, 699, 700, 903, 922, 1094, 1202, 1394, 1396], "highest_longitudinal_frequency_at_gamma_cm-1": 1473, "frequencies_at_zone_boundary_cm-1": {"q = (1, 0, 0)": [41, 59, 67, 103, 109, 141, 164, 168, 188, 192, 240, 246, 264, 277, 287, 303, 318, 339, 342, 365, 378, 387, 388, 390, 448, 532, 577, 584, 597, 618, 637, 649, 664, 689, 698, 701, 914, 927, 1189, 1201, 1396, 1397], "q = (0, 0, 1/2)": [78, 103, 120, 130, 138, 147, 147, 190, 197, 228, 234, 236, 251, 262, 292, 298, 330, 335, 347, 354, 365, 393, 402, 405, 472, 531, 578, 584, 602, 615, 620, 633, 664, 697, 699, 699, 904, 921, 1103, 1119, 1426, 1524], "q = (1, 0, 1/2)": [94, 98, 120, 134, 137, 140, 148, 160, 202, 234, 237, 251, 252, 256, 288, 301, 330, 333, 352, 359, 360, 391, 398, 406, 465, 531, 578, 584, 607, 617, 622, 624, 666, 697, 699, 704, 910, 911, 1107, 1116, 1433, 1509], "q = (1/2, 1/2, 1/2)": [154, 162, 175, 175, 178, 192, 200, 218, 232, 241, 262, 281, 301, 303, 304, 325, 342, 352, 359, 382, 385, 409, 412, 428, 484, 527, 547, 557, 595, 604, 613, 634, 652, 687, 760, 760, 891, 899, 1079, 1097, 1389, 1390], "q = (1/2, 1/2, 0)": [156, 158, 180, 182, 186, 194, 198, 235, 235, 238, 247, 268, 271, 279, 315, 316, 333, 349, 353, 377, 389, 390, 408, 422, 477, 535, 547, 553, 604, 616, 617, 628, 658, 678, 761, 761, 895, 904, 1088, 1113, 1377, 1377]}, "dispersion_cm-1": {"(ζ, 0, 0)": {"ζ = 0": [0, 0, 0, 83, 128, 140, 156, 182, 192, 229, 237, 247, 262, 279, 283, 300, 312, 330, 350, 352, 366, 385, 398, 415, 438, 532, 577, 584, 595, 626, 626, 653, 668, 683, 699, 700, 918, 922, 1181, 1202, 1396, 1396], "ζ = 1/2*": [27, 38, 68, 76, 116, 141, 161, 179, 192, 208, 239, 247, 263, 278, 285, 302, 316, 333, 348, 356, 371, 386, 395, 402, 444, 532, 577, 584, 596, 620, 633, 652, 666, 686, 699, 700, 916, 925, 1185, 1202, 1396, 1397], "ζ = 1": [41, 59, 67, 103, 109, 141, 164, 168, 188, 192, 240, 246, 264, 277, 287, 303, 318, 339, 342, 365, 378, 387, 388, 390, 448, 532, 577, 584, 597, 618, 637, 649, 664, 689, 698, 701, 914, 927, 1189, 1201, 1396, 1397]}, "(0, ζ, 0)": {"ζ = 0": [0, 0, 0, 84, 127, 140, 156, 177, 193, 226, 237, 253, 262, 275, 279, 300, 306, 350, 352, 357, 359, 386, 389, 398, 438, 530, 577, 595, 613, 622, 626, 653, 668, 683, 700, 726, 903, 922, 1094, 1202, 1394, 1396], "ζ = 1/2*": [155, 158, 180, 182, 186, 193, 199, 234, 235, 242, 244, 268, 270, 280, 313, 318, 335, 346, 354, 379, 380, 399, 405, 422, 477, 535, 547, 553, 604, 616, 617, 627, 658, 678, 761, 761, 895, 904, 1088, 1113, 1377, 1377], "ζ = 1": [41, 59, 67, 103, 109, 141, 164, 168, 188, 192, 240, 246, 264, 277, 287, 303, 318, 339, 342, 365, 378, 387, 388, 390, 448, 532, 577, 584, 597, 618, 637, 649, 664, 689, 698, 701, 914, 927, 1189, 1201, 1396, 1397]}, "(0, 0, ζ)": {"ζ = 0": [0, 0, 0, 83, 127, 140, 156, 177, 192, 226, 237, 247, 262, 275, 279, 300, 318, 330, 350, 352, 384, 385, 398, 406, 438, 547, 577, 584, 595, 615, 626, 656, 668, 686, 699, 700, 906, 922, 1094, 1202, 1396, 1472], "ζ = 1/4*": [47, 63, 97, 102, 138, 162, 168, 168, 186, 209, 241, 251, 257, 262, 289, 301, 314, 336, 348, 354, 376, 393, 397, 405, 455, 541, 578, 584, 600, 610, 627, 642, 666, 694, 698, 699, 904, 922, 1094, 1164, 1411, 1500], "ζ = 1/2": [78, 103, 120, 130, 138, 147, 147, 190, 197, 228, 234, 236, 251, 262, 292, 298, 330, 335, 347, 354, 365, 393, 402, 405, 472, 531, 578, 584, 602, 615, 620, 633, 664, 697, 699, 699, 904, 921, 1103, 1119, 1426, 1524]}}, "density_of_states": {"bin_width_cm-1": 100, "percent_of_modes": [2, 16, 17, 19, 6, 8, 14, 5, 1, 4, 2, 3, 0, 3, 2, 0]}, "mean_frequency_cm-1": 491, "mean_frequency_by_element_cm-1": {"Ni": 224, "Pt": 212, "B": 881, "O": 528}, "debye_temperature_of_the_mean_frequency_K": 941, "widest_gap_cm-1": 175, "branch_groups": [{"branches": 24, "range_cm-1": [0, 428], "kinetic_energy_percent": {"O": 47, "Ni": 37, "Pt": 11}}, {"branches": 9, "range_cm-1": [438, 668], "kinetic_energy_percent": {"O": 91}}, {"branches": 3, "range_cm-1": [678, 761], "kinetic_energy_percent": {"B": 50, "O": 48}}, {"branches": 2, "range_cm-1": [891, 927], "kinetic_energy_percent": {"O": 87, "B": 12}}, {"branches": 2, "range_cm-1": [1079, 1202], "kinetic_energy_percent": {"B": 57, "O": 42}}, {"branches": 2, "range_cm-1": [1377, 1524], "kinetic_energy_percent": {"B": 73, "O": 27}}], "zero_point_energy_meV_per_atom": 91.2, "vibrational_free_energy_meV_per_atom": {"50 K": 91, "100 K": 90, "200 K": 84, "298 K": 72, "600 K": 4, "1000 K": -139}, "vibrational_entropy_J_per_K_mol_atoms": {"50 K": 0.5, "100 K": 2.8, "200 K": 8.9, "298 K": 14.7, "600 K": 28.2, "1000 K": 39.8}, "isochoric_heat_capacity_J_per_K_mol_atoms": {"50 K": 1.5, "100 K": 5.6, "200 K": 12.4, "298 K": 16.4, "600 K": 21.7, "1000 K": 23.6}, "isochoric_specific_heat_at_298_K_J_per_g_K": 0.442, "mean_on_site_force_constant_N_per_m": {"Ni": 201, "Pt": 744, "B": 596, "O": 327}, "rms_displacement_along_one_axis_at_298_K_Å": {"Ni": 0.065, "Pt": 0.048, "B": 0.066, "O": 0.071}, "rms_displacement_along_one_axis_at_0_K_Å": {"Ni": 0.038, "Pt": 0.024, "B": 0.05, "O": 0.051}, "rms_displacement_by_axis_at_298_K_Å": {"Ni": {"a": 0.065, "b": 0.067, "c": 0.063}, "Pt": {"a": 0.049, "b": 0.048, "c": 0.048}, "B": {"a": 0.065, "b": 0.071, "c": 0.06}, "O": {"a": 0.068, "b": 0.078, "c": 0.064}}}, "ground_state": {"method": "r²SCAN+U", "program": "dft", "energy_above_hull_meV_per_atom": 0, "magnetic_order": "antiferromagnetic"}, "notes_on_the_results": {"notes": ["The zone's boundary is listed only where a wave doubles the cell. The softest mode there has 57% of its kinetic energy on Pt, 22% on Ni and 19% on O, and moves the atoms mostly along b.", "The forces are those of its calculated antiferromagnetic order at 0 K."]}, "run_times": {"this_property": ["r²SCAN+U single point, 222 runs (spin-polarised): from 21 s (28 atoms, 96 k-points) to 17 min (168 atoms, 16 k-points) on 16 vCPUs, summing to 13 h.", "PBEsol+U single point (28 atoms, 40 k-points, spin-polarised): 22 s on 4 vCPUs (Intel Xeon).", "PBEsol+U single point (28 atoms, 144 k-points, spin-polarised): 22 s on 16 vCPUs (Intel Xeon).", "PBEsol+U relaxation (28 atoms, 40 k-points, spin-polarised, 5 steps): 10 s on 16 vCPUs (AMD EPYC).", "PBEsol+U single point with band energies, 3 runs (28 atoms, 144 k-points, spin-polarised): from 21 s (bands at 90 k-points) to 32 s (bands at 15 k-points) on 16 vCPUs, summing to 80 s.", "PBEsol+U DFPT permittivity and Born charges with their ground state (28 atoms, 81 k-points, further k-points of its own for the field's response, spin-polarised): 1.9 min on 16 vCPUs (Intel Xeon).", "phonopy, phonon spectrum and thermal properties from given force constants (14 atoms): 21 s on 4 vCPUs (Intel Xeon).", "phonopy, phonon density of states from given force constants (14 atoms): 10 s on 4 vCPUs (Intel Xeon).", "phonopy, phonon dispersion from given force constants (14 atoms): 2 s on 4 vCPUs (Intel Xeon).", "Together these used 216 vCPU-hours."]}}